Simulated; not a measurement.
{"formula": "Mn2TiSe6", "space_group": "C2/m", "property": "lattice thermal conductivity", "of": {"temperature_K": 300}, "method": {"name": "harmonic phonons by finite displacements in r²SCAN+rVV10", "program": "Our DFT code for the forces and phonopy 4.13 for the interpolation, with our own scripts for the force constants and sums", "known_error": "In our tests of r²SCAN, 11 of 136 crystals with a measured structure had an imaginary mode, and in 7 crystals whose lowest mode was at 20i to 73i cm⁻¹, VASP's lay within 9 cm⁻¹ of it."}, "notes": ["The electrons are smeared by 0.15 eV, which weakens any anomaly that comes from the Fermi surface.", "The k-points can move a metal's low modes far: in our tests a denser mesh raised one by half in one metal, and made a large imaginary one real in another.", "Wavevectors q are in the reciprocal axes of the conventional cell.", "The remaining notes are on the crystal's structure and ground state.", "r²SCAN+rVV10 can give a metal moments that are too large, or that the real one lacks, and can choose the wrong order."], "caution": "Some of these results are doubtful; see the notes after them.", "values": {"conductivity_W_per_m_K": null}, "structure": {"cell": {"a": 15.709, "b": 3.538, "c": 7.42, "beta": 107.02}, "sites": [["Mn", "4i", 0.3351, 0, 0.6704], ["Ti", "2a", 0, 0, 0], ["Se", "4i", 0.1697, 0, 0.0986], ["Se", "4i", 0.1705, 0, 0.5658], ["Se", "4i", 0.5001, 0, 0.7528]], "relaxed_in": "r²SCAN+rVV10", "starting_structure": "a calculated one from the Alexandria database"}, "ground_state": {"method": "r²SCAN+rVV10", "program": "our DFT code", "energy_above_hull_meV_per_atom": 17, "magnetic_order": "antiferromagnetic"}, "notes_on_the_results": {"notes": ["No conductivity was calculated, since the Boltzmann equation needs every phonon to be real.", "The imaginary modes weren't calculated again with more k-points, although too few can make one where the bands are steep.", "There are imaginary modes at 4 of the 6 wavevectors that were calculated. The lowest calculated mode is 102i cm⁻¹ at the zone-boundary point q = (1, 0, 0). It has 84% of its kinetic energy on Ti and 15% on Se, and moves the atoms mostly along b. Ti moves furthest. So in r²SCAN the crystal would distort at 0 K, but that functional can invent such a mode in a magnetic metal. In our test it gave a stable ferromagnet (hcp Co) a mode of about 250i cm⁻¹ in two codes, where PBEsol has a real one at 266 cm⁻¹.", "The remaining notes are on the crystal's structure and ground state.", "The ground state's bands, in r²SCAN+rVV10, touch or overlap only slightly, and that functional can close a real gap."]}, "run_times": {"this_property": ["Our DFT code, r²SCAN+rVV10 single point, 81 runs (spin-polarised): from 46 s (18 atoms, 144 k-points) to 4.2 min (36 atoms, 72 k-points) on 16 vCPUs, summing to 3.2 h.", "phonopy, phonon spectrum and thermal properties from given force constants (9 atoms): 2 s on 4 vCPUs (Intel Xeon).", "phonopy, phonon density of states from given force constants (9 atoms): 2 s on 4 vCPUs (Intel Xeon).", "Together these used 51 vCPU-hours."]}}